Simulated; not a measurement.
{"material": "amorphous SiO₂/largely crystalline HfO₂ with an oxide layer of 75% Nd and 25% Mo", "family": "dipole layers between amorphous silica and largely crystalline hafnia", "design": {"dopant": "Nd", "codopant": "Mo", "share": 25}, "added_cations_1e14_per_cm2": {"Mo": 1.81, "Nd": 5.44}, "method": "Learned potentials made this structure. NEP89 quenched the two films, and PET-MAD relaxed them, and then, with every mass set to 25 u, melted the middle of the stack at 5000 K, held it at 3200 K for 4.5 ps, cooled it to 1400 K in 9 ps and then to 100 K, and relaxed it. r²SCAN in our DFT code at 500 eV (PAW, Γ point, dipole correction) then relaxed it for up to 12 steps, towards 0.12 eV/Å. Atoms tagged 0 stayed where the potentials put them, and those tagged 2 moved as one body. The undoped stacks' and crystalline oxides' values were calculated beforehand in our DFT code, with the same PAW files. A threshold shift is the vacuum step of a blank, which is the same stack with a layer of HfO₂, less this stack's. The learned potential is poor for open 4f shells, so it melted La in place of Nd, and only the DFT relaxation tells the two apart. There Nd is trivalent, with its 4f electrons held in the core, so their levels are left out of the gap.", "check_against_measurements": "This method missed its check: for six elements, differences between mean shifts were 0.32 V off, where 0.25 was allowed and predicting no change gives 0.44. That supports a large change's direction, and not its size. The other quantities are unchecked. No measured shift was compared for Mo. No measured shift was compared for Nd.", "limits": "There is no silicon channel, gate metal or fixed charge, and the layer was put at the interface by hand. The potentials have no explicit long-range electrostatics. PET-MAD's energies favour large dipoles more than r²SCAN's do, so it probably exaggerates differences between layers. The slab's free faces can set its gap. The melt's height is fixed by an assumed volume for each oxide, which the added thickness mostly repeats.", "note": "This is one small glass. Its step scatters from glass to glass by 0.6 to 1.2 V, depending on the layer, so only the mean of many is a prediction. A state's shares are as our DFT code divides it among the atoms, and another division would give other shares.", "caution": "Some of these results are doubtful; see the notes after them.", "zero_of_the_shifts": "The blank only adds HfO₂ to HfO₂, which should shift nothing, yet its vacuum step lies 0.26 ± 0.05 V from that of the stack with no layer, for an unknown cause. So the zero of these shifts is unsure by about that much, and those from the blank were mostly more negative than the measured ones.", "threshold_shift_of_all_cells_V": {"mean": -0.444, "standard_error": 0.076, "cells": 126, "mean_from_the_stack_with_no_layer": -0.181}, "r2SCAN": {"vacuum_step_hafnia_less_silica_eV": -1.368, "slab_gap_eV": 3.342, "highest_filled_state_shares": {"O": 0.94, "Si": 0.02, "Hf": 0.02, "Nd": 0.03, "Mo": 0.0}, "lowest_empty_state_shares": {"O": 0.4, "Si": 0.01, "Hf": 0.02, "Nd": 0.02, "Mo": 0.56}, "threshold_shift_V": 0.37, "largest_force_left_eV_per_angstrom": 0.093, "dopants": {"Mo": {"effective_coordination_number": 4.01, "oxygen_bond_angstrom": 1.791, "share_of_its_oxygens_on_Si": 0.11, "share_of_its_oxygens_on_Hf": 0.22}, "Nd": {"effective_coordination_number": 6.53, "oxygen_bond_angstrom": 2.437, "share_of_its_oxygens_on_Si": 0.24, "share_of_its_oxygens_on_Hf": 0.68}}, "Si_O_Si_bridges": 43, "oxygens_on_one_Si": 10, "O_O_bonds": 0}, "structure_from_the_learned_potentials": {"cell_angstrom": [10.5, 10.5, 30.0], "elements": "O O Si Si Si Si O Si O O O Si O O O O O O O O Si Si Si Si O O O O O O O Si O O O O O O Si O Si O O O Si Si Si Si O O Si Si Si O O O Si O O O O O O Si Si Si O O O O O O Hf O O O Hf O Hf O O Hf Hf O Hf O O O O Hf O Hf Hf O O O O O O O O O O O O O O O O Hf O O Hf Hf O Hf O O O O Hf Hf Hf O Hf Hf Hf Hf O O O O O O Hf O O O O Hf Hf O O Hf Nd O O O Nd O O O Nd O Nd O O Mo O O Mo Nd O O O Nd O", "tags": "01000011111001110101001001000010001001101101101111101111101100010011000011211122222122212221112211222121211111121222211212121221121122211211212111111111111111111111111", "positions_angstrom": [[1.488, 1.186, 7.029], [3.672, 1.536, 9.815], [5.208, 3.607, 6.373], [2.001, 6.512, 8.594], [0.108, 1.765, 7.723], [2.524, 10.424, 6.803], [8.477, 8.762, 15.274], [8.158, 3.393, 16.422], [2.211, 3.599, 10.321], [3.736, 3.076, 12.008], [7.823, 1.31, 9.705], [10.142, 4.735, 8.023], [2.964, 9.984, 8.322], [0.466, 5.687, 14.157], [4.705, 9.706, 10.371], [10.407, 0.111, 14.176], [0.076, 7.246, 5.229], [7.218, 9.574, 11.024], [6.92, 10.474, 6.242], [5.223, 9.666, 12.904], [5.449, 0.636, 6.575], [6.545, 5.991, 6.515], [3.376, 4.45, 11.123], [3.738, 6.014, 6.238], [5.057, 3.62, 7.989], [6.517, 3.622, 9.867], [7.717, 6.801, 5.759], [5.443, 2.107, 5.896], [2.614, 6.814, 5.405], [1.752, 9.341, 5.871], [2.292, 7.164, 10.044], [5.653, 4.68, 9.053], [9.348, 0.839, 7.214], [1.266, 7.563, 7.598], [5.932, 1.348, 11.438], [9.539, 5.99, 7.203], [3.376, 6.123, 7.823], [2.728, 8.019, 12.753], [9.315, 3.727, 10.99], [9.103, 8.836, 6.344], [5.765, 10.209, 11.52], [0.478, 1.594, 9.239], [10.342, 3.314, 7.243], [9.726, 10.317, 10.588], [6.181, 5.66, 16.089], [9.23, 7.217, 6.159], [2.777, 2.18, 10.959], [6.976, 2.326, 10.684], [4.523, 5.132, 10.177], [9.312, 4.223, 9.409], [0.219, 1.113, 10.737], [4.172, 0.146, 9.2], [2.061, 7.086, 11.652], [7.466, 6.698, 16.065], [9.776, 4.956, 11.855], [2.731, 5.597, 12.081], [10.102, 6.146, 12.84], [7.96, 9.428, 8.439], [1.724, 0.991, 11.435], [8.785, 6.746, 13.571], [6.523, 4.466, 5.947], [3.907, 4.44, 5.81], [3.986, 0.092, 6.056], [8.198, 10.224, 9.903], [1.427, 7.761, 5.981], [8.323, 10.082, 7.012], [5.329, 5.903, 14.74], [7.938, 2.49, 17.761], [5.176, 6.732, 6.048], [1.083, 5.178, 8.634], [6.45, 5.825, 8.165], [5.37, 0.556, 8.195], [7.612, 8.914, 20.663], [2.734, 2.382, 20.329], [7.612, 4.288, 22.948], [4.071, 1.892, 17.311], [7.862, 8.664, 17.283], [3.97, 8.142, 15.259], [7.613, 8.069, 24.327], [0.618, 6.823, 22.746], [4.113, 4.294, 22.958], [5.863, 5.405, 23.232], [4.111, 8.072, 24.333], [7.582, 4.961, 19.218], [5.863, 0.161, 23.24], [0.613, 4.293, 22.958], [9.362, 1.523, 24.72], [6.023, 9.108, 16.682], [2.362, 1.528, 24.727], [4.112, 2.824, 24.351], [5.863, 1.525, 24.718], [2.42, 5.809, 19.135], [9.311, 6.11, 19.347], [2.378, 9.65, 21.147], [2.363, 9.22, 24.764], [2.362, 3.973, 24.771], [5.904, 2.61, 20.353], [7.434, 7.452, 18.936], [9.359, 3.969, 24.769], [0.615, 9.547, 22.948], [4.105, 1.575, 22.764], [2.513, 6.794, 17.287], [2.361, 6.778, 24.711], [3.95, 7.336, 19.381], [7.611, 1.571, 22.762], [5.855, 5.054, 21.18], [9.034, 2.451, 20.418], [4.188, 4.701, 19.171], [9.302, 5.023, 21.138], [4.28, 9.012, 20.677], [9.304, 7.684, 20.613], [4.101, 6.823, 22.747], [9.532, 6.542, 15.496], [0.614, 8.07, 24.332], [5.865, 9.216, 24.759], [2.363, 0.166, 23.245], [7.613, 9.543, 22.941], [4.463, 9.752, 18.837], [1.153, 2.072, 17.607], [4.111, 9.548, 22.948], [4.181, 8.331, 17.303], [0.612, 2.824, 24.352], [5.797, 6.208, 19.469], [9.364, 6.773, 24.699], [1.047, 8.269, 17.534], [9.363, 5.404, 23.231], [2.362, 5.41, 23.236], [4.141, 3.566, 20.833], [5.877, 10.283, 21.092], [5.866, 3.97, 24.77], [0.537, 4.949, 18.977], [2.511, 9.479, 16.926], [5.861, 6.776, 24.698], [0.614, 1.575, 22.765], [7.612, 2.822, 24.348], [2.456, 5.042, 21.107], [0.403, 9.665, 18.905], [9.361, 9.214, 24.757], [9.393, 10.187, 21.133], [7.596, 3.696, 20.805], [9.364, 0.16, 23.241], [8.961, 10.429, 16.829], [7.611, 6.817, 22.744], [0.505, 8.903, 20.764], [2.887, 6.063, 14.809], [9.635, 7.309, 17.546], [2.426, 1.421, 15.054], [7.59, 0.113, 13.814], [5.864, 1.101, 18.623], [6.678, 4.112, 16.188], [5.34, 6.314, 17.36], [0.704, 7.889, 15.545], [9.65, 1.084, 18.683], [9.222, 4.627, 16.286], [6.341, 8.218, 14.232], [2.644, 4.071, 16.138], [0.459, 7.17, 11.913], [2.55, 2.348, 16.544], [10.233, 2.463, 11.428], [1.203, 7.394, 19.532], [8.865, 0.306, 14.949], [2.264, 9.597, 14.423], [8.616, 2.159, 15.348], [7.951, 3.139, 11.675], [7.673, 9.996, 18.959], [0.706, 3.295, 20.745], [5.918, 7.76, 20.858]]}, "structure_after_r2SCAN": {"cell_angstrom": [10.5, 10.5, 30.0], "elements": "O O Si Si Si Si O Si O O O Si O O O O O O O O Si Si Si Si O O O O O O O Si O O O O O O Si O Si O O O Si Si Si Si O O Si Si Si O O O Si O O O O O O Si Si Si O O O O O O Hf O O O Hf O Hf O O Hf Hf O Hf O O O O Hf O Hf Hf O O O O O O O O O O O O O O O O Hf O O Hf Hf O Hf O O O O Hf Hf Hf O Hf Hf Hf Hf O O O O O O Hf O O O O Hf Hf O O Hf Nd O O O Nd O O O Nd O Nd O O Mo O O Mo Nd O O O Nd O", "tags": "01000011111001110101001001000010001001101101101111101111101100010011000011211122222122212221112211222121211111121222211212121221121122211211212111111111111111111111111", "positions_angstrom": [[1.488, 1.186, 7.029], [3.66, 1.568, 9.749], [5.208, 3.607, 6.373], [2.001, 6.512, 8.594], [0.108, 1.765, 7.723], [2.524, 10.424, 6.803], [9.084, 9.097, 15.094], [8.636, 3.778, 16.204], [2.226, 3.669, 10.353], [3.775, 3.057, 11.985], [7.895, 1.332, 9.698], [10.142, 4.735, 8.023], [2.964, 9.984, 8.322], [0.814, 5.994, 14.014], [4.696, 9.769, 10.427], [10.902, 0.482, 13.95], [0.076, 7.246, 5.229], [7.224, 9.628, 11.036], [6.92, 10.474, 6.242], [5.323, 9.907, 12.97], [5.449, 0.636, 6.575], [6.545, 5.991, 6.515], [3.429, 4.466, 11.164], [3.738, 6.014, 6.238], [5.057, 3.62, 7.989], [6.615, 3.652, 9.785], [7.717, 6.801, 5.759], [5.443, 2.107, 5.896], [2.614, 6.814, 5.405], [1.752, 9.341, 5.871], [2.467, 7.178, 9.988], [5.653, 4.68, 9.053], [9.348, 0.839, 7.214], [1.266, 7.563, 7.598], [5.965, 1.442, 11.363], [9.539, 5.99, 7.203], [3.376, 6.123, 7.823], [2.869, 8.127, 12.685], [9.39, 3.764, 11.032], [9.103, 8.836, 6.344], [5.794, 10.324, 11.517], [0.472, 1.62, 9.243], [10.342, 3.314, 7.243], [9.758, 10.303, 10.579], [6.682, 6.07, 15.928], [9.23, 7.217, 6.159], [2.793, 2.22, 10.91], [7.053, 2.387, 10.642], [4.574, 5.112, 10.2], [9.363, 4.259, 9.449], [0.242, 1.112, 10.74], [4.172, 0.146, 9.2], [2.233, 7.154, 11.599], [7.978, 7.099, 15.917], [9.912, 4.938, 11.95], [2.897, 5.678, 12.101], [10.32, 6.254, 12.736], [7.96, 9.428, 8.439], [1.769, 1.014, 11.395], [9.072, 6.978, 13.467], [6.523, 4.466, 5.947], [3.907, 4.44, 5.81], [3.986, 0.092, 6.056], [8.23, 10.239, 9.899], [1.427, 7.761, 5.981], [8.323, 10.082, 7.012], [5.805, 6.339, 14.604], [8.421, 2.855, 17.538], [5.176, 6.732, 6.048], [1.083, 5.178, 8.634], [6.45, 5.825, 8.165], [5.37, 0.556, 8.195], [8.257, 9.448, 20.453], [3.356, 2.924, 20.192], [8.286, 4.855, 22.73], [4.628, 2.383, 17.223], [8.449, 9.123, 17.084], [4.502, 8.518, 15.1], [8.287, 8.636, 24.109], [1.292, 7.389, 22.528], [4.787, 4.861, 22.74], [6.537, 5.972, 23.014], [4.785, 8.639, 24.115], [8.234, 5.463, 19.02], [6.537, 0.727, 23.022], [1.287, 4.86, 22.74], [10.036, 2.09, 24.502], [6.616, 9.502, 16.422], [3.036, 2.095, 24.509], [4.786, 3.391, 24.133], [6.537, 2.092, 24.5], [3.066, 6.321, 18.968], [9.949, 6.622, 19.169], [3.035, 10.196, 20.921], [3.037, 9.787, 24.546], [3.037, 4.539, 24.553], [6.556, 3.144, 20.153], [8.068, 7.962, 18.764], [10.033, 4.535, 24.551], [1.29, 10.114, 22.73], [4.779, 2.142, 22.546], [3.119, 7.231, 17.103], [3.035, 7.345, 24.493], [4.574, 7.846, 19.22], [8.285, 2.137, 22.544], [6.528, 5.576, 20.985], [9.741, 3.021, 20.128], [4.831, 5.216, 19.005], [9.959, 5.552, 20.946], [4.935, 9.547, 20.459], [9.958, 8.231, 20.405], [4.775, 7.39, 22.529], [10.02, 6.943, 15.342], [1.289, 8.637, 24.114], [6.539, 9.783, 24.541], [3.037, 0.733, 23.027], [8.287, 10.11, 22.723], [5.138, 10.234, 18.612], [1.702, 2.537, 17.539], [4.785, 10.114, 22.73], [4.781, 8.777, 17.114], [1.287, 3.39, 24.134], [6.435, 6.721, 19.293], [10.038, 7.34, 24.481], [1.646, 8.716, 17.315], [10.037, 5.971, 23.013], [3.036, 5.977, 23.018], [4.787, 4.081, 20.66], [6.533, 10.84, 20.861], [6.54, 4.537, 24.552], [1.184, 5.474, 18.81], [3.11, 9.917, 16.74], [6.535, 7.343, 24.48], [1.288, 2.142, 22.547], [8.287, 3.388, 24.13], [3.105, 5.574, 20.926], [0.978, 10.156, 18.645], [10.036, 9.78, 24.539], [10.044, 10.756, 20.894], [8.265, 4.201, 20.602], [10.038, 0.727, 23.023], [9.536, 10.874, 16.57], [8.285, 7.384, 22.526], [1.155, 9.463, 20.517], [3.273, 6.528, 14.701], [10.224, 7.757, 17.345], [2.945, 1.734, 15.006], [8.03, 0.357, 13.658], [6.476, 1.614, 18.473], [7.162, 4.517, 16.008], [5.906, 6.774, 17.215], [1.364, 8.232, 15.334], [10.195, 1.54, 18.458], [9.703, 5.013, 16.137], [6.881, 8.565, 14.134], [3.16, 4.448, 15.905], [0.614, 7.182, 11.674], [3.093, 2.754, 16.431], [10.246, 2.446, 11.454], [1.854, 7.928, 19.331], [9.366, 0.701, 14.717], [2.92, 9.951, 14.234], [9.057, 2.565, 15.088], [7.988, 3.215, 11.66], [8.274, 10.512, 18.729], [1.349, 3.87, 20.561], [6.568, 8.296, 20.67]]}, "notes_on_the_results": {"known_limit": "Where our DFT code holds a lanthanide's 4f shell in the core, it uses pslibrary's PAW files with an added f projector. That projector was set by agreement with VASP, so a repeat in VASP isn't wholly independent. "}, "run_times": ["melt and quench of 2 cells with the learned potential PET-MAD, 64 runs (167 atoms): 3,159 to 6,174 s each on 4 vCPUs (AMD EPYC).", "r²SCAN relaxation in our DFT code, 128 runs (167 atoms): 173 to 892 s each on 16 vCPUs (AMD EPYC, Intel Xeon).", "HSE06 single point in our DFT code, 4 runs (167 atoms): 528 to 905 s each on 16 vCPUs (AMD EPYC)."]}